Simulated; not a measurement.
{"formula": "K2TlAs", "space_group": "Pbcm", "property": "electric field gradients and quadrupole couplings", "method": {"name": "r²SCAN+rVV10", "program": "dft", "known_error": "In our tests on 74 crystals, 83 quadrupole couplings of various elements lay typically 10% from the measured ones, and within 25% four times in five, though small ones can be far off."}, "notes": ["The gradients are for atoms at rest. Vzz is the tensor's principal value of largest size. A coupling is the size of eQVzz/h, for the isotope's tabulated quadrupole moment Q (Stone, IAEA, INDC(NDS)-0833, 2021). A site's number counts its element's sites in the structure's order.", "Spin–orbit coupling is left out, which can move the gradients at and beside Tl. In our tests it moved some heavy elements' by next to nothing, and Bi's in Bi₂Se₃ by over half.", "We haven't compared a gradient at Tl with measurement, so the known error doesn't cover it."], "caution": "Some of these results are doubtful; see the notes after them.", "structure": {"cell": {"a": 6.662, "b": 12.43, "c": 6.215}, "sites": [["K", "4d", 0.0734, 0.1547, 0.25], ["K", "4d", 0.3211, 0.4755, 0.25], ["Tl", "4c", 0.5617, 0.25, 0], ["As", "4d", 0.1791, 0.8859, 0.25]], "relaxed_in": "r²SCAN+rVV10", "starting_structure": "a guess, made by putting other elements into another crystal's structure, and relaxing or resizing it with learned potentials"}, "values": {"sites": {"K1": {"Vzz_1e21_V_per_m2": -1.95, "asymmetry": 0.61, "isotope": "39K", "quadrupole_coupling_size_MHz": 2.85, "highest_NQR_line_MHz": 1.51}, "K2": {"Vzz_1e21_V_per_m2": -1.19, "asymmetry": 0.7, "isotope": "39K", "quadrupole_coupling_size_MHz": 1.74, "highest_NQR_line_MHz": 0.938}, "Tl": {"Vzz_1e21_V_per_m2": 38.1, "asymmetry": 0.35}, "As": {"Vzz_1e21_V_per_m2": 7.22, "asymmetry": 0.68, "Vzz_axis": "at 37° to its shortest bond (to Tl)", "isotope": "75As", "quadrupole_coupling_size_MHz": 54.3, "highest_NQR_line_MHz": 29.2}}}, "ground_state": {"method": "r²SCAN+rVV10", "program": "dft", "energy_above_hull_meV_per_atom": 0, "magnetic_order": "none"}, "notes_on_the_results": {"notes": ["By Löwdin's projections, As's p orbital along the axis of Vzz holds 1.28 electrons, and the two across it 1.46 each on average. These counts move charge from anions to cations, so they compare only between sites with like neighbours, and to about 0.03 electron. In our tests an imbalance of under 0.2 electron followed the gradient poorly.", "At K1, K2 and Tl, a coarser mesh of k-points may change the gradient by up to a quarter, or by 0.04 × 10²¹ V/m² where it is small.", "The remaining notes are on the crystal's structure and ground state.", "The ground state's bands, in r²SCAN+rVV10, touch or overlap only slightly, and that functional can close a real gap.", "Spin–orbit coupling takes the ground state's density of states at the Fermi level from 0.15 to 0.00 per eV per atom."]}, "run_times": {"this_property": ["r²SCAN+rVV10 single point with electric field gradients, 2 runs (16 atoms): 21 s (180 k-points) and 37 s (392 k-points) on 16 vCPUs (Intel Xeon).", "r²SCAN+rVV10 single point (16 atoms, 180 k-points): 21 s on 16 vCPUs (Intel Xeon).", "Together these used 21 vCPU-minutes."]}}